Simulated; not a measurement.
{"material": "amorphous Al₂Be₂O₅ on 4H-SiC", "family": "amorphous insulators on GaN and silicon carbide", "design": {"channel": "4H-SiC", "host": "Al", "guest": "Be", "share": 0.5, "nitrogen": 0}, "what": "one periodic stack of amorphous Al₂Be₂O₅ and 4H-SiC(0001), with two interfaces", "formula": "Al28Be28C120H24O82Si120", "method": "Quenched from the melt with the learned potential PET-MAD, and partly relaxed in r²SCAN with the channel's inner planes held. The barriers use this stack's line-up, HSE06 edges for the channel, and dielectric-dependent PBE0 edges for the vibrating glass. The channel is two mirrored halves, whose backs are capped with hydrogen and face each other across a gap.", "check_against_measurements": {"summary": "Barriers for holes were compared with 18 photoemission values from three groups, mostly of simple oxides on GaN. A change of insulator within one group's values was 0.63 eV off, against 1.03 eV for predicting no change, but among the metal oxides alone it was hardly better than predicting no change. Barriers for electrons failed the same check (1.6 eV off, no better than no change), and oxynitrides, the interface's own dipole and the other properties are unchecked.", "properties": {"barrier for holes": {"bar": "missed, with an error in a change of 0.63 eV, where 0.5 was allowed and predicting no change gives 1.03", "least_change_taken_as_resolved": "0.65 eV"}}, "failed": {"barrier for electrons": "an error in a change of 1.63 eV, against a bar of 0.50 and 1.60 for predicting no change"}}, "known_limit": "Against 12 measured cases on GaN and SiC, ten of this method's conduction edges were within about 0.8 eV, as often high as low. MgO's was about 3 eV too low, and that of an oxide of Al and Ti 1.5 eV too high. So a change in the barrier for electrons between insulators was no better than predicting none.", "caveats": ["By our own rule, a cell is partly crystallised if its cations' strongest Bragg peak is over half a perfect crystal's. Glassy ones have 0.15 to 0.4 of it, and some lie between.", "The hybrid's gaps of these glasses can miss those of real films by about 2 eV either way. Silica's is 9.9 eV against a measured 8.9 (Afanas'ev and Stesmans, 2000), and MgO's barriers on GaN are 2.3 eV for holes and 0.1 for electrons, against a measured 1.2 and 2.8 (Supardan and colleagues, 2019)."], "against_photoemission": "This very pair wasn't compared. In the check's Al₂O₃ on 4H-SiC, the insulator's conduction edge over the channel's valence edge is 0.82 eV below one group's measured value, and the barrier for holes is 0.71 eV above one group's measured value. In the check's Al₂Hf₂O₇ on 4H-SiC, the insulator's conduction edge over the channel's valence edge is 0.24 eV below one group's measured value, and the barrier for holes is 1.01 eV above one group's measured value. This design may miss by another amount.", "quench_ps": 13.8, "partly_crystallised": false, "strongest_bragg_peak_of_the_cations": 0.187, "barriers_ev": {"electrons": 0.924, "holes": 3.603}, "r2scan_gap_at_one_k_point_ev": 2.652, "largest_force_left_ev_angstrom": 0.046, "structure_from_learned_potential": {"lattice_angstrom": [[9.228, 5.328, 0.0], [-9.228, 5.328, 0.0], [0.0, 0.0, 45.223]], "sites_fractional": [["Si", 0.999, 0.4974, 0.6067], ["Si", 0.1684, 0.8329, 0.6054], ["Si", 0.9983, 0.9992, 0.6065], ["Si", 0.1659, 0.3284, 0.6058], ["Si", 0.3329, 0.6679, 0.6075], ["Si", 0.3309, 0.167, 0.6075], ["Si", 0.4988, 0.4968, 0.6056], ["Si", 0.6658, 0.8305, 0.6036], ["Si", 0.5014, 0.002, 0.6058], ["Si", 0.6637, 0.3269, 0.6078], ["Si", 0.8303, 0.665, 0.6069], ["Si", 0.829, 0.1625, 0.6045], ["C", 0.1661, 0.6645, 0.5924], ["C", 0.3339, 0.0014, 0.5924], ["C", 0.1648, 0.1639, 0.592], ["C", 0.3311, 0.4996, 0.5931], ["C", 0.4984, 0.8324, 0.5924], ["C", 0.499, 0.3308, 0.5927], ["C", 0.6655, 0.6641, 0.5913], ["C", 0.8323, 0.9975, 0.591], ["C", 0.6655, 0.1647, 0.5911], ["C", 0.8316, 0.4981, 0.5937], ["C", 0.9994, 0.8318, 0.5933], ["C", 0.9992, 0.3306, 0.5925], ["Si", 0.1666, 0.666, 0.5506], ["Si", 0.3337, 0.0009, 0.5506], ["Si", 0.1664, 0.1661, 0.5504], ["Si", 0.3327, 0.5002, 0.5507], ["Si", 0.4993, 0.8331, 0.5503], ["Si", 0.4999, 0.3326, 0.5509], ["Si", 0.6666, 0.6659, 0.5499], ["Si", 0.8333, 0.9997, 0.5498], ["Si", 0.666, 0.1663, 0.55], ["Si", 0.8327, 0.4996, 0.5512], ["Si", 0.9998, 0.8331, 0.5508], ["Si", 1.0, 0.333, 0.5504], ["C", 0.1667, 0.5, 0.5365], ["C", 0.3333, 0.8333, 0.5365], ["C", 0.1667, 1.0, 0.5365], ["C", 0.3333, 0.3333, 0.5365], ["C", 0.5, 0.6667, 0.5365], ["C", 0.5, 0.1667, 0.5365], ["C", 0.6667, 0.5, 0.5365], ["C", 0.8333, 0.8333, 0.5365], ["C", 0.6667, 1.0, 0.5365], ["C", 0.8333, 0.3333, 0.5365], ["C", 0.0, 0.6667, 0.5365], ["C", 0.0, 0.1667, 0.5365], ["Si", 0.1667, 0.5, 0.4946], ["Si", 0.3333, 0.8333, 0.4946], ["Si", 0.1667, 1.0, 0.4946], ["Si", 0.3333, 0.3333, 0.4946], ["Si", 0.5, 0.6667, 0.4946], ["Si", 0.5, 0.1667, 0.4946], ["Si", 0.6667, 0.5, 0.4946], ["Si", 0.8333, 0.8333, 0.4946], ["Si", 0.6667, 1.0, 0.4946], ["Si", 0.8333, 0.3333, 0.4946], ["Si", 0.0, 0.6667, 0.4946], ["Si", 0.0, 0.1667, 0.4946], ["C", 0.1667, 0.6667, 0.4807], ["C", 0.3333, 0.0, 0.4807], ["C", 0.1667, 0.1667, 0.4807], ["C", 0.3333, 0.5, 0.4807], ["C", 0.5, 0.8333, 0.4807], ["C", 0.5, 0.3333, 0.4807], ["C", 0.6667, 0.6667, 0.4807], ["C", 0.8333, 0.0, 0.4807], ["C", 0.6667, 0.1667, 0.4807], ["C", 0.8333, 0.5, 0.4807], ["C", 0.0, 0.8333, 0.4807], ["C", 0.0, 0.3333, 0.4807], ["Si", 0.1667, 0.6667, 0.4389], ["Si", 0.3333, 0.0, 0.4389], ["Si", 0.1667, 0.1667, 0.4389], ["Si", 0.3333, 0.5, 0.4389], ["Si", 0.5, 0.8333, 0.4389], ["Si", 0.5, 0.3333, 0.4389], ["Si", 0.6667, 0.6667, 0.4389], ["Si", 0.8333, 0.0, 0.4389], ["Si", 0.6667, 0.1667, 0.4389], ["Si", 0.8333, 0.5, 0.4389], ["Si", 0.0, 0.8333, 0.4389], ["Si", 0.0, 0.3333, 0.4389], ["C", 1.0, 0.5, 0.4252], ["C", 0.1667, 0.8333, 0.4252], ["C", 0.0, 0.0, 0.4252], ["C", 0.1667, 0.3333, 0.4252], ["C", 0.3333, 0.6667, 0.4252], ["C", 0.3333, 0.1667, 0.4252], ["C", 0.5, 0.5, 0.4252], ["C", 0.6667, 0.8333, 0.4252], ["C", 0.5, 1.0, 0.4252], ["C", 0.6667, 0.3333, 0.4252], ["C", 0.8333, 0.6667, 0.4252], ["C", 0.8333, 0.1667, 0.4252], ["Si", 1.0, 0.5, 0.3833], ["Si", 0.1667, 0.8333, 0.3833], ["Si", 0.0, 0.0, 0.3833], ["Si", 0.1667, 0.3333, 0.3833], ["Si", 0.3333, 0.6667, 0.3833], ["Si", 0.3333, 0.1667, 0.3833], ["Si", 0.5, 0.5, 0.3833], ["Si", 0.6667, 0.8333, 0.3833], ["Si", 0.5, 1.0, 0.3833], ["Si", 0.6667, 0.3333, 0.3833], ["Si", 0.8333, 0.6667, 0.3833], ["Si", 0.8333, 0.1667, 0.3833], ["C", 0.1667, 0.6667, 0.3693], ["C", 0.3333, 0.0, 0.3693], ["C", 0.1667, 0.1667, 0.3693], ["C", 0.3333, 0.5, 0.3693], ["C", 0.5, 0.8333, 0.3693], ["C", 0.5, 0.3333, 0.3693], ["C", 0.6667, 0.6667, 0.3693], ["C", 0.8333, 0.0, 0.3693], ["C", 0.6667, 0.1667, 0.3693], ["C", 0.8333, 0.5, 0.3693], ["C", 0.0, 0.8333, 0.3693], ["C", 0.0, 0.3333, 0.3693], ["H", 0.1667, 0.6667, 0.3457], ["H", 0.3333, 0.0, 0.3457], ["H", 0.1667, 0.1667, 0.3457], ["H", 0.3333, 0.5, 0.3457], ["H", 0.5, 0.8333, 0.3457], ["H", 0.5, 0.3333, 0.3457], ["H", 0.6667, 0.6667, 0.3457], ["H", 0.8333, 0.0, 0.3457], ["H", 0.6667, 0.1667, 0.3457], ["H", 0.8333, 0.5, 0.3457], ["H", 0.0, 0.8333, 0.3457], ["H", 0.0, 0.3333, 0.3457], ["Si", 0.002, 0.5099, 0.0007], ["Si", 0.1651, 0.8345, 0.9989], ["Si", 0.9994, 0.0057, 0.9988], ["Si", 0.1626, 0.3395, 0.999], ["Si", 0.3416, 0.6752, 0.9988], ["Si", 0.341, 0.1724, 0.997], ["Si", 0.5029, 0.5096, 0.0007], ["Si", 0.6736, 0.8451, 1.0], ["Si", 0.5067, 0.0063, 0.0005], ["Si", 0.6673, 0.3431, 0.0023], ["Si", 0.836, 0.6761, 0.0026], ["Si", 0.8343, 0.1784, 0.0015], ["C", 0.1724, 0.672, 0.0132], ["C", 0.3351, 0.0029, 0.0121], ["C", 0.1707, 0.1731, 0.0112], ["C", 0.3334, 0.5047, 0.0126], ["C", 0.5041, 0.8389, 0.0141], ["C", 0.4996, 0.3406, 0.0143], ["C", 0.6686, 0.6752, 0.0145], ["C", 0.8364, 0.0105, 0.0142], ["C", 0.6672, 0.175, 0.0148], ["C", 0.8358, 0.5079, 0.0151], ["C", 0.003, 0.8412, 0.0143], ["C", 0.0008, 0.3416, 0.0146], ["Si", 0.1682, 0.6677, 0.0553], ["Si", 0.3333, 0.0004, 0.0548], ["Si", 0.1677, 0.1678, 0.0544], ["Si", 0.333, 0.5006, 0.0552], ["Si", 0.5003, 0.834, 0.0557], ["Si", 0.4992, 0.3342, 0.0558], ["Si", 0.6668, 0.6682, 0.056], ["Si", 0.8339, 0.0017, 0.0557], ["Si", 0.6665, 0.1677, 0.0562], ["Si", 0.8339, 0.5011, 0.0564], ["Si", 0.0009, 0.8351, 0.0557], ["Si", 0.0003, 0.3346, 0.056], ["C", 0.1667, 0.5, 0.0695], ["C", 0.3333, 0.8333, 0.0695], ["C", 0.1667, 1.0, 0.0695], ["C", 0.3333, 0.3333, 0.0695], ["C", 0.5, 0.6667, 0.0695], ["C", 0.5, 0.1667, 0.0695], ["C", 0.6667, 0.5, 0.0695], ["C", 0.8333, 0.8333, 0.0695], ["C", 0.6667, 1.0, 0.0695], ["C", 0.8333, 0.3333, 0.0695], ["C", 0.0, 0.6667, 0.0695], ["C", 0.0, 0.1667, 0.0695], ["Si", 0.1667, 0.5, 0.1114], ["Si", 0.3333, 0.8333, 0.1114], ["Si", 0.1667, 1.0, 0.1114], ["Si", 0.3333, 0.3333, 0.1114], ["Si", 0.5, 0.6667, 0.1114], ["Si", 0.5, 0.1667, 0.1114], ["Si", 0.6667, 0.5, 0.1114], ["Si", 0.8333, 0.8333, 0.1114], ["Si", 0.6667, 1.0, 0.1114], ["Si", 0.8333, 0.3333, 0.1114], ["Si", 0.0, 0.6667, 0.1114], ["Si", 0.0, 0.1667, 0.1114], ["C", 0.1667, 0.6667, 0.1253], ["C", 0.3333, 0.0, 0.1253], ["C", 0.1667, 0.1667, 0.1253], ["C", 0.3333, 0.5, 0.1253], ["C", 0.5, 0.8333, 0.1253], ["C", 0.5, 0.3333, 0.1253], ["C", 0.6667, 0.6667, 0.1253], ["C", 0.8333, 0.0, 0.1253], ["C", 0.6667, 0.1667, 0.1253], ["C", 0.8333, 0.5, 0.1253], ["C", 0.0, 0.8333, 0.1253], ["C", 0.0, 0.3333, 0.1253], ["Si", 0.1667, 0.6667, 0.167], ["Si", 0.3333, 0.0, 0.167], ["Si", 0.1667, 0.1667, 0.167], ["Si", 0.3333, 0.5, 0.167], ["Si", 0.5, 0.8333, 0.167], ["Si", 0.5, 0.3333, 0.167], ["Si", 0.6667, 0.6667, 0.167], ["Si", 0.8333, 0.0, 0.167], ["Si", 0.6667, 0.1667, 0.167], ["Si", 0.8333, 0.5, 0.167], ["Si", 0.0, 0.8333, 0.167], ["Si", 0.0, 0.3333, 0.167], ["C", 1.0, 0.5, 0.1808], ["C", 0.1667, 0.8333, 0.1808], ["C", 0.0, 0.0, 0.1808], ["C", 0.1667, 0.3333, 0.1808], ["C", 0.3333, 0.6667, 0.1808], ["C", 0.3333, 0.1667, 0.1808], ["C", 0.5, 0.5, 0.1808], ["C", 0.6667, 0.8333, 0.1808], ["C", 0.5, 1.0, 0.1808], ["C", 0.6667, 0.3333, 0.1808], ["C", 0.8333, 0.6667, 0.1808], ["C", 0.8333, 0.1667, 0.1808], ["Si", 1.0, 0.5, 0.2227], ["Si", 0.1667, 0.8333, 0.2227], ["Si", 0.0, 0.0, 0.2227], ["Si", 0.1667, 0.3333, 0.2227], ["Si", 0.3333, 0.6667, 0.2227], ["Si", 0.3333, 0.1667, 0.2227], ["Si", 0.5, 0.5, 0.2227], ["Si", 0.6667, 0.8333, 0.2227], ["Si", 0.5, 1.0, 0.2227], ["Si", 0.6667, 0.3333, 0.2227], ["Si", 0.8333, 0.6667, 0.2227], ["Si", 0.8333, 0.1667, 0.2227], ["C", 0.1667, 0.6667, 0.2367], ["C", 0.3333, 0.0, 0.2367], ["C", 0.1667, 0.1667, 0.2367], ["C", 0.3333, 0.5, 0.2367], ["C", 0.5, 0.8333, 0.2367], ["C", 0.5, 0.3333, 0.2367], ["C", 0.6667, 0.6667, 0.2367], ["C", 0.8333, 0.0, 0.2367], ["C", 0.6667, 0.1667, 0.2367], ["C", 0.8333, 0.5, 0.2367], ["C", 0.0, 0.8333, 0.2367], ["C", 0.0, 0.3333, 0.2367], ["H", 0.1667, 0.6667, 0.2603], ["H", 0.3333, 0.0, 0.2603], ["H", 0.1667, 0.1667, 0.2603], ["H", 0.3333, 0.5, 0.2603], ["H", 0.5, 0.8333, 0.2603], ["H", 0.5, 0.3333, 0.2603], ["H", 0.6667, 0.6667, 0.2603], ["H", 0.8333, 0.0, 0.2603], ["H", 0.6667, 0.1667, 0.2603], ["H", 0.8333, 0.5, 0.2603], ["H", 0.0, 0.8333, 0.2603], ["H", 0.0, 0.3333, 0.2603], ["O", 0.6265, 0.2016, 0.9205], ["Al", 0.8252, 0.9966, 0.6564], ["O", 0.7662, 0.2379, 0.8216], ["Al", 0.2501, 0.212, 0.7984], ["O", 0.9766, 0.2538, 0.6904], ["Al", 0.2256, 0.6554, 0.8471], ["O", 0.2026, 0.492, 0.6896], ["Be", 0.7322, 0.5446, 0.8611], ["O", 0.1775, 0.7868, 0.8335], ["Be", 0.9599, 0.3606, 0.9503], ["O", 0.3397, 0.1766, 0.7652], ["Al", 0.8617, 0.6468, 0.8031], ["Be", 0.1814, 0.7753, 0.7981], ["O", 0.6579, 0.2975, 0.6427], ["Al", 0.6241, 0.6608, 0.6605], ["Be", 0.5146, 0.2469, 0.9431], ["Al", 0.2868, 0.3856, 0.8403], ["O", 0.4944, 0.0705, 0.8144], ["O", 0.8299, 0.6689, 0.966], ["Be", 0.2814, 0.5653, 0.8925], ["O", 0.8218, 0.5488, 0.9221], ["O", 0.3714, 0.1779, 0.9618], ["Be", 0.1508, 0.8196, 0.6735], ["O", 0.8108, 0.6683, 0.6429], ["Al", 0.6245, 0.1495, 0.7282], ["Be", 0.6736, 0.7582, 0.7734], ["O", 0.7985, 0.1558, 0.7374], ["Be", 0.5789, 0.0487, 0.9003], ["Al", 0.7256, 0.7912, 0.8276], ["O", 0.0819, 0.0523, 0.7792], ["O", 0.5241, 0.7063, 0.9178], ["O", 0.9224, 0.3556, 0.916], ["Al", 0.4528, 0.0791, 0.7759], ["O", 0.1211, 0.2359, 0.8282], ["O", 0.8265, 0.7835, 0.7877], ["Be", 0.344, 0.6137, 0.6749], ["O", 0.683, 0.863, 0.9637], ["O", 0.8169, 0.1451, 0.6408], ["O", 0.0523, 0.0246, 0.8735], ["O", 0.1356, 0.3521, 0.9632], ["Al", 0.7709, 0.3777, 0.9071], ["O", 0.8735, 0.9757, 0.823], ["Al", 0.3962, 0.2746, 0.7267], ["O", 0.3689, 0.3939, 0.8074], ["O", 0.7265, 0.6648, 0.6928], ["O", 0.9906, 0.5103, 0.9641], ["O", 0.1924, 0.8342, 0.641], ["Be", 0.7901, 0.8972, 0.7204], ["Al", 0.8551, 0.9937, 0.937], ["Al", 0.5777, 0.622, 0.7173], ["O", 0.7461, 0.468, 0.8011], ["O", 0.6232, 0.2302, 0.7637], ["Be", 0.5531, 0.8878, 0.8565], ["O", 0.0234, 0.6658, 0.7878], ["Al", 0.977, 0.1092, 0.8494], ["O", 0.1834, 0.9456, 0.7325], ["Be", 0.8137, 0.1381, 0.7017], ["O", 0.2617, 0.099, 0.8265], ["Al", 0.984, 0.687, 0.9421], ["O", 0.2917, 0.5272, 0.8598], ["O", 0.3334, 0.2997, 0.8711], ["Be", 0.1548, 0.3058, 0.9325], ["O", 0.5805, 0.7464, 0.8008], ["O", 0.5016, 0.5076, 0.6412], ["O", 0.7032, 0.0171, 0.9217], ["O", 0.3161, 0.1751, 0.643], ["Be", 0.4251, 0.7252, 0.8078], ["O", 0.8017, 0.6776, 0.8392], ["O", 0.5425, 0.0114, 0.9649], ["O", 0.4317, 0.9108, 0.9137], ["O", 0.8394, 0.8547, 0.9101], ["Al", 0.0588, 0.3859, 0.6628], ["O", 0.1669, 0.3222, 0.6431], ["O", 0.9211, 0.2232, 0.8673], ["O", 0.8336, 0.2042, 0.9648], ["Al", 0.2382, 0.1113, 0.8645], ["O", 0.0071, 0.4885, 0.6427], ["Be", 0.622, 0.1225, 0.8353], ["O", 0.601, 0.0463, 0.8655], ["Be", 0.2007, 0.003, 0.7647], ["O", 0.015, 0.1737, 0.9195], ["Al", 0.8853, 0.3536, 0.8488], ["O", 0.4603, 0.1652, 0.7126], ["Al", 0.1452, 0.3249, 0.7093], ["Al", 0.3473, 0.9727, 0.717], ["Al", 0.0695, 0.5276, 0.7946], ["Al", 0.5267, 0.8571, 0.9405], ["O", 0.9418, 0.3764, 0.7747], ["Al", 0.6744, 0.5141, 0.9473], ["Be", 0.8647, 0.7021, 0.6753], ["O", 0.6584, 0.8277, 0.8608], ["Be", 0.9402, 0.9462, 0.7956], ["Be", 0.2585, 0.2499, 0.6619], ["O", 0.9808, 0.0012, 0.6425], ["O", 0.2198, 0.6721, 0.8879], ["Be", 0.9935, 0.8956, 0.8973], ["O", 0.5206, 0.5323, 0.9636], ["O", 0.5001, 0.0003, 0.6427], ["O", 0.537, 0.3782, 0.9221], ["O", 0.0138, 0.795, 0.689], ["Al", 0.7605, 0.3267, 0.7883], ["O", 0.6808, 0.1566, 0.6912], ["O", 0.7806, 0.421, 0.8685], ["Be", 0.0395, 0.892, 0.7164], ["O", 0.2589, 0.6501, 0.7964], ["Be", 0.426, 0.5871, 0.9429], ["O", 0.0745, 0.8156, 0.9096], ["O", 0.4182, 0.7954, 0.8379], ["O", 0.6589, 0.3558, 0.9661], ["O", 0.137, 0.8053, 0.9639], ["Be", 0.3553, 0.8569, 0.6548], ["Al", 0.2559, 0.8506, 0.8988], ["O", 0.0801, 0.256, 0.7454], ["O", 0.3412, 0.6932, 0.6445], ["Be", 0.632, 0.1599, 0.6592], ["Be", 0.6842, 0.1249, 0.945], ["O", 0.6771, 0.8301, 0.6408], ["O", 0.3059, 0.4553, 0.9169], ["O", 0.6649, 0.7757, 0.7406], ["O", 0.4911, 0.6548, 0.6874], ["O", 0.4701, 0.9806, 0.7444], ["O", 0.308, 0.9972, 0.8727], ["O", 0.259, 0.2578, 0.6981], ["O", 0.2995, 0.8543, 0.6877], ["O", 0.3779, 0.6873, 0.9622], ["Be", 0.9401, 0.2366, 0.9009], ["Al", 0.6674, 0.7451, 0.8933], ["Be", 0.0336, 0.0916, 0.7486], ["Be", 0.9369, 0.2645, 0.7521], ["O", 0.4886, 0.4563, 0.7334], ["Al", 0.3189, 0.9684, 0.831], ["O", 0.6136, 0.5642, 0.8805], ["O", 0.0458, 0.4938, 0.8336], ["O", 0.2674, 0.9315, 0.7861], ["Al", 0.4466, 0.4266, 0.8972], ["O", 0.779, 0.9746, 0.6931], ["O", 0.9507, 0.9575, 0.7296], ["O", 0.9789, 0.9983, 0.9636]]}, "structure_after_r2scan": {"lattice_angstrom": [[9.228, 5.328, 0.0], [-9.228, 5.328, 0.0], [0.0, 0.0, 45.223]], "sites_fractional": [["Si", 0.9989, 0.4953, 0.6067], ["Si", 0.1678, 0.8306, 0.6053], ["Si", 0.9983, 0.9967, 0.6063], ["Si", 0.1652, 0.3259, 0.6055], ["Si", 0.3321, 0.6649, 0.6071], ["Si", 0.3305, 0.1651, 0.6072], ["Si", 0.4984, 0.4951, 0.6054], ["Si", 0.6652, 0.8287, 0.6035], ["Si", 0.5002, 0.9995, 0.6058], ["Si", 0.6627, 0.3243, 0.608], ["Si", 0.8294, 0.6626, 0.6066], ["Si", 0.8306, 0.1615, 0.6045], ["C", 0.1655, 0.6626, 0.5923], ["C", 0.3332, 0.9995, 0.5924], ["C", 0.1643, 0.1619, 0.5918], ["C", 0.3305, 0.4971, 0.593], ["C", 0.4979, 0.8304, 0.5924], ["C", 0.499, 0.3293, 0.5927], ["C", 0.6649, 0.6626, 0.5911], ["C", 0.8319, 0.9957, 0.591], ["C", 0.6656, 0.1628, 0.5915], ["C", 0.8311, 0.4958, 0.594], ["C", 0.999, 0.8296, 0.5933], ["C", 0.9993, 0.3293, 0.5922], ["Si", 0.1664, 0.6656, 0.5506], ["Si", 0.3336, 0.0007, 0.5506], ["Si", 0.1662, 0.1657, 0.5503], ["Si", 0.3324, 0.4997, 0.5507], ["Si", 0.4992, 0.8328, 0.5503], ["Si", 0.5, 0.3323, 0.5509], ["Si", 0.6665, 0.6657, 0.5499], ["Si", 0.8333, 0.9994, 0.5498], ["Si", 0.6661, 0.166, 0.5502], ["Si", 0.8326, 0.4991, 0.5512], ["Si", 0.9998, 0.8327, 0.5508], ["Si", 0.0, 0.3327, 0.5504], ["C", 0.1667, 0.5, 0.5365], ["C", 0.3333, 0.8333, 0.5365], ["C", 0.1667, 1.0, 0.5365], ["C", 0.3333, 0.3333, 0.5365], ["C", 0.5, 0.6667, 0.5365], ["C", 0.5, 0.1667, 0.5365], ["C", 0.6667, 0.5, 0.5365], ["C", 0.8333, 0.8333, 0.5365], ["C", 0.6667, 1.0, 0.5365], ["C", 0.8333, 0.3333, 0.5365], ["C", 0.0, 0.6667, 0.5365], ["C", 0.0, 0.1667, 0.5365], ["Si", 0.1667, 0.5, 0.4946], ["Si", 0.3333, 0.8333, 0.4946], ["Si", 0.1667, 1.0, 0.4946], ["Si", 0.3333, 0.3333, 0.4946], ["Si", 0.5, 0.6667, 0.4946], ["Si", 0.5, 0.1667, 0.4946], ["Si", 0.6667, 0.5, 0.4946], ["Si", 0.8333, 0.8333, 0.4946], ["Si", 0.6667, 1.0, 0.4946], ["Si", 0.8333, 0.3333, 0.4946], ["Si", 0.0, 0.6667, 0.4946], ["Si", 0.0, 0.1667, 0.4946], ["C", 0.1667, 0.6667, 0.4807], ["C", 0.3333, 0.0, 0.4807], ["C", 0.1667, 0.1667, 0.4807], ["C", 0.3333, 0.5, 0.4807], ["C", 0.5, 0.8333, 0.4807], ["C", 0.5, 0.3333, 0.4807], ["C", 0.6667, 0.6667, 0.4807], ["C", 0.8333, 0.0, 0.4807], ["C", 0.6667, 0.1667, 0.4807], ["C", 0.8333, 0.5, 0.4807], ["C", 0.0, 0.8333, 0.4807], ["C", 0.0, 0.3333, 0.4807], ["Si", 0.1667, 0.6667, 0.4389], ["Si", 0.3333, 0.0, 0.4389], ["Si", 0.1667, 0.1667, 0.4389], ["Si", 0.3333, 0.5, 0.4389], ["Si", 0.5, 0.8333, 0.4389], ["Si", 0.5, 0.3333, 0.4389], ["Si", 0.6667, 0.6667, 0.4389], ["Si", 0.8333, 0.0, 0.4389], ["Si", 0.6667, 0.1667, 0.4389], ["Si", 0.8333, 0.5, 0.4389], ["Si", 0.0, 0.8333, 0.4389], ["Si", 0.0, 0.3333, 0.4389], ["C", 1.0, 0.5, 0.4252], ["C", 0.1667, 0.8333, 0.4252], ["C", 0.0, 0.0, 0.4252], ["C", 0.1667, 0.3333, 0.4252], ["C", 0.3333, 0.6667, 0.4252], ["C", 0.3333, 0.1667, 0.4252], ["C", 0.5, 0.5, 0.4252], ["C", 0.6667, 0.8333, 0.4252], ["C", 0.5, 1.0, 0.4252], ["C", 0.6667, 0.3333, 0.4252], ["C", 0.8333, 0.6667, 0.4252], ["C", 0.8333, 0.1667, 0.4252], ["Si", 1.0, 0.5, 0.3833], ["Si", 0.1667, 0.8333, 0.3833], ["Si", 0.0, 0.0, 0.3833], ["Si", 0.1667, 0.3333, 0.3833], ["Si", 0.3333, 0.6667, 0.3833], ["Si", 0.3333, 0.1667, 0.3833], ["Si", 0.5, 0.5, 0.3833], ["Si", 0.6667, 0.8333, 0.3833], ["Si", 0.5, 1.0, 0.3833], ["Si", 0.6667, 0.3333, 0.3833], ["Si", 0.8333, 0.6667, 0.3833], ["Si", 0.8333, 0.1667, 0.3833], ["C", 0.1667, 0.6667, 0.3693], ["C", 0.3333, 0.0, 0.3693], ["C", 0.1667, 0.1667, 0.3693], ["C", 0.3333, 0.5, 0.3693], ["C", 0.5, 0.8333, 0.3693], ["C", 0.5, 0.3333, 0.3693], ["C", 0.6667, 0.6667, 0.3693], ["C", 0.8333, 0.0, 0.3693], ["C", 0.6667, 0.1667, 0.3693], ["C", 0.8333, 0.5, 0.3693], ["C", 0.0, 0.8333, 0.3693], ["C", 0.0, 0.3333, 0.3693], ["H", 0.1667, 0.6667, 0.3457], ["H", 0.3333, 0.0, 0.3457], ["H", 0.1667, 0.1667, 0.3457], ["H", 0.3333, 0.5, 0.3457], ["H", 0.5, 0.8333, 0.3457], ["H", 0.5, 0.3333, 0.3457], ["H", 0.6667, 0.6667, 0.3457], ["H", 0.8333, 0.0, 0.3457], ["H", 0.6667, 0.1667, 0.3457], ["H", 0.8333, 0.5, 0.3457], ["H", 0.0, 0.8333, 0.3457], ["H", 0.0, 0.3333, 0.3457], ["Si", 0.0012, 0.5064, 0.0005], ["Si", 0.1638, 0.831, 0.9987], ["Si", 0.9984, 0.0019, 0.9989], ["Si", 0.1611, 0.3357, 0.9989], ["Si", 0.3406, 0.6713, 0.9988], ["Si", 0.3394, 0.1684, 0.9971], ["Si", 0.5021, 0.5053, 0.0007], ["Si", 0.6726, 0.8407, 0.0002], ["Si", 0.5057, 0.0023, 0.0003], ["Si", 0.6662, 0.3384, 0.0024], ["Si", 0.8348, 0.672, 0.0023], ["Si", 0.8331, 0.1744, 0.0014], ["C", 0.1717, 0.669, 0.0131], ["C", 0.3342, 0.9994, 0.012], ["C", 0.1694, 0.17, 0.011], ["C", 0.3324, 0.5009, 0.0125], ["C", 0.5031, 0.8355, 0.0141], ["C", 0.4989, 0.337, 0.0143], ["C", 0.6679, 0.6715, 0.0144], ["C", 0.8356, 0.0072, 0.0141], ["C", 0.6662, 0.1712, 0.0148], ["C", 0.835, 0.5043, 0.0149], ["C", 0.0018, 0.8378, 0.0141], ["C", 1.0, 0.3386, 0.0144], ["Si", 0.1681, 0.6671, 0.0552], ["Si", 0.3331, 0.9995, 0.0547], ["Si", 0.1675, 0.1672, 0.0544], ["Si", 0.3328, 0.4998, 0.0552], ["Si", 0.5001, 0.8334, 0.0557], ["Si", 0.499, 0.3336, 0.0557], ["Si", 0.6668, 0.6676, 0.056], ["Si", 0.8337, 0.0012, 0.0557], ["Si", 0.6663, 0.1671, 0.0562], ["Si", 0.8338, 0.5005, 0.0563], ["Si", 0.0006, 0.8345, 0.0556], ["Si", 0.0, 0.3342, 0.0559], ["C", 0.1667, 0.5, 0.0695], ["C", 0.3333, 0.8333, 0.0695], ["C", 0.1667, 1.0, 0.0695], ["C", 0.3333, 0.3333, 0.0695], ["C", 0.5, 0.6667, 0.0695], ["C", 0.5, 0.1667, 0.0695], ["C", 0.6667, 0.5, 0.0695], ["C", 0.8333, 0.8333, 0.0695], ["C", 0.6667, 1.0, 0.0695], ["C", 0.8333, 0.3333, 0.0695], ["C", 0.0, 0.6667, 0.0695], ["C", 0.0, 0.1667, 0.0695], ["Si", 0.1667, 0.5, 0.1114], ["Si", 0.3333, 0.8333, 0.1114], ["Si", 0.1667, 1.0, 0.1114], ["Si", 0.3333, 0.3333, 0.1114], ["Si", 0.5, 0.6667, 0.1114], ["Si", 0.5, 0.1667, 0.1114], ["Si", 0.6667, 0.5, 0.1114], ["Si", 0.8333, 0.8333, 0.1114], ["Si", 0.6667, 1.0, 0.1114], ["Si", 0.8333, 0.3333, 0.1114], ["Si", 0.0, 0.6667, 0.1114], ["Si", 0.0, 0.1667, 0.1114], ["C", 0.1667, 0.6667, 0.1253], ["C", 0.3333, 0.0, 0.1253], ["C", 0.1667, 0.1667, 0.1253], ["C", 0.3333, 0.5, 0.1253], ["C", 0.5, 0.8333, 0.1253], ["C", 0.5, 0.3333, 0.1253], ["C", 0.6667, 0.6667, 0.1253], ["C", 0.8333, 0.0, 0.1253], ["C", 0.6667, 0.1667, 0.1253], ["C", 0.8333, 0.5, 0.1253], ["C", 0.0, 0.8333, 0.1253], ["C", 0.0, 0.3333, 0.1253], ["Si", 0.1667, 0.6667, 0.167], ["Si", 0.3333, 0.0, 0.167], ["Si", 0.1667, 0.1667, 0.167], ["Si", 0.3333, 0.5, 0.167], ["Si", 0.5, 0.8333, 0.167], ["Si", 0.5, 0.3333, 0.167], ["Si", 0.6667, 0.6667, 0.167], ["Si", 0.8333, 0.0, 0.167], ["Si", 0.6667, 0.1667, 0.167], ["Si", 0.8333, 0.5, 0.167], ["Si", 0.0, 0.8333, 0.167], ["Si", 0.0, 0.3333, 0.167], ["C", 1.0, 0.5, 0.1808], ["C", 0.1667, 0.8333, 0.1808], ["C", 0.0, 0.0, 0.1808], ["C", 0.1667, 0.3333, 0.1808], ["C", 0.3333, 0.6667, 0.1808], ["C", 0.3333, 0.1667, 0.1808], ["C", 0.5, 0.5, 0.1808], ["C", 0.6667, 0.8333, 0.1808], ["C", 0.5, 1.0, 0.1808], ["C", 0.6667, 0.3333, 0.1808], ["C", 0.8333, 0.6667, 0.1808], ["C", 0.8333, 0.1667, 0.1808], ["Si", 1.0, 0.5, 0.2227], ["Si", 0.1667, 0.8333, 0.2227], ["Si", 0.0, 0.0, 0.2227], ["Si", 0.1667, 0.3333, 0.2227], ["Si", 0.3333, 0.6667, 0.2227], ["Si", 0.3333, 0.1667, 0.2227], ["Si", 0.5, 0.5, 0.2227], ["Si", 0.6667, 0.8333, 0.2227], ["Si", 0.5, 1.0, 0.2227], ["Si", 0.6667, 0.3333, 0.2227], ["Si", 0.8333, 0.6667, 0.2227], ["Si", 0.8333, 0.1667, 0.2227], ["C", 0.1667, 0.6667, 0.2367], ["C", 0.3333, 0.0, 0.2367], ["C", 0.1667, 0.1667, 0.2367], ["C", 0.3333, 0.5, 0.2367], ["C", 0.5, 0.8333, 0.2367], ["C", 0.5, 0.3333, 0.2367], ["C", 0.6667, 0.6667, 0.2367], ["C", 0.8333, 0.0, 0.2367], ["C", 0.6667, 0.1667, 0.2367], ["C", 0.8333, 0.5, 0.2367], ["C", 0.0, 0.8333, 0.2367], ["C", 0.0, 0.3333, 0.2367], ["H", 0.1667, 0.6667, 0.2603], ["H", 0.3333, 0.0, 0.2603], ["H", 0.1667, 0.1667, 0.2603], ["H", 0.3333, 0.5, 0.2603], ["H", 0.5, 0.8333, 0.2603], ["H", 0.5, 0.3333, 0.2603], ["H", 0.6667, 0.6667, 0.2603], ["H", 0.8333, 0.0, 0.2603], ["H", 0.6667, 0.1667, 0.2603], ["H", 0.8333, 0.5, 0.2603], ["H", 0.0, 0.8333, 0.2603], ["H", 0.0, 0.3333, 0.2603], ["O", 0.626, 0.1915, 0.92], ["Al", 0.8272, 0.9936, 0.656], ["O", 0.7605, 0.222, 0.8217], ["Al", 0.2459, 0.1953, 0.7983], ["O", 0.9708, 0.2457, 0.6912], ["Al", 0.2215, 0.6379, 0.8475], ["O", 0.1982, 0.4803, 0.6892], ["Be", 0.7294, 0.5301, 0.8614], ["O", 0.1766, 0.7698, 0.8333], ["Be", 0.9629, 0.3541, 0.9505], ["O", 0.3343, 0.1597, 0.765], ["Al", 0.8575, 0.6292, 0.8027], ["Be", 0.1787, 0.7569, 0.7979], ["O", 0.6539, 0.2924, 0.6429], ["Al", 0.6221, 0.6586, 0.6603], ["Be", 0.5122, 0.2398, 0.9437], ["Al", 0.2806, 0.367, 0.8405], ["O", 0.4893, 0.0485, 0.8143], ["O", 0.8274, 0.6605, 0.9657], ["Be", 0.273, 0.5461, 0.8928], ["O", 0.8192, 0.5376, 0.9219], ["O", 0.3678, 0.172, 0.9618], ["Be", 0.1461, 0.8033, 0.6731], ["O", 0.8072, 0.6639, 0.6427], ["Al", 0.6181, 0.1323, 0.7283], ["Be", 0.6707, 0.7417, 0.7731], ["O", 0.7914, 0.138, 0.7375], ["Be", 0.577, 0.0365, 0.9002], ["Al", 0.7216, 0.7741, 0.8278], ["O", 0.0774, 0.0356, 0.779], ["O", 0.5244, 0.6962, 0.9182], ["O", 0.9244, 0.3467, 0.9158], ["Al", 0.4476, 0.0605, 0.776], ["O", 0.116, 0.2164, 0.8288], ["O", 0.8237, 0.7669, 0.7873], ["Be", 0.3389, 0.6045, 0.6746], ["O", 0.682, 0.8551, 0.9638], ["O", 0.8285, 0.1475, 0.6408], ["O", 0.0482, 0.0065, 0.8734], ["O", 0.1306, 0.3449, 0.9629], ["Al", 0.7716, 0.3672, 0.9073], ["O", 0.8698, 0.9582, 0.8229], ["Al", 0.3895, 0.2591, 0.726], ["O", 0.3613, 0.3775, 0.8073], ["O", 0.7237, 0.66, 0.6926], ["O", 0.9907, 0.5055, 0.9636], ["O", 0.1917, 0.8302, 0.641], ["Be", 0.7856, 0.8818, 0.7194], ["Al", 0.8524, 0.9809, 0.9371], ["Al", 0.5713, 0.6095, 0.7168], ["O", 0.741, 0.4513, 0.8], ["O", 0.6174, 0.2117, 0.7638], ["Be", 0.5478, 0.8685, 0.8571], ["O", 0.0199, 0.6472, 0.7879], ["Al", 0.9709, 0.091, 0.8498], ["O", 0.1771, 0.928, 0.7326], ["Be", 0.8089, 0.1265, 0.7017], ["O", 0.2602, 0.0842, 0.8266], ["Al", 0.9821, 0.6737, 0.9426], ["O", 0.2827, 0.5065, 0.8602], ["O", 0.3309, 0.2835, 0.8712], ["Be", 0.1532, 0.2943, 0.9328], ["O", 0.578, 0.7297, 0.8007], ["O", 0.5007, 0.5062, 0.641], ["O", 0.7031, 0.008, 0.9218], ["O", 0.316, 0.1714, 0.6427], ["Be", 0.421, 0.7056, 0.8078], ["O", 0.7986, 0.6605, 0.8389], ["O", 0.5422, 0.0044, 0.9647], ["O", 0.4303, 0.8983, 0.9136], ["O", 0.8374, 0.8415, 0.9103], ["Al", 0.0495, 0.373, 0.6625], ["O", 0.1626, 0.3147, 0.6429], ["O", 0.9146, 0.2059, 0.8674], ["O", 0.8324, 0.1995, 0.9647], ["Al", 0.2345, 0.0948, 0.8646], ["O", 0.0074, 0.4842, 0.6427], ["Be", 0.6174, 0.1039, 0.8353], ["O", 0.5958, 0.0282, 0.8654], ["Be", 0.1961, 0.9865, 0.7647], ["O", 0.0157, 0.1632, 0.9192], ["Al", 0.8802, 0.3369, 0.8489], ["O", 0.4525, 0.1478, 0.7125], ["Al", 0.1405, 0.3142, 0.7092], ["Al", 0.3409, 0.9557, 0.717], ["Al", 0.066, 0.509, 0.7946], ["Al", 0.5261, 0.8481, 0.9409], ["O", 0.937, 0.3581, 0.7747], ["Al", 0.6722, 0.5052, 0.9471], ["Be", 0.8597, 0.6907, 0.675], ["O", 0.6567, 0.8124, 0.8609], ["Be", 0.936, 0.9292, 0.7955], ["Be", 0.2505, 0.2389, 0.6614], ["O", 0.9819, 0.9973, 0.6423], ["O", 0.2173, 0.6568, 0.8882], ["Be", 0.9907, 0.8794, 0.8975], ["O", 0.5187, 0.524, 0.9636], ["O", 0.4975, 0.9959, 0.6429], ["O", 0.5337, 0.3678, 0.9222], ["O", 0.009, 0.7763, 0.689], ["Al", 0.7559, 0.3094, 0.7883], ["O", 0.6754, 0.1457, 0.6913], ["O", 0.7773, 0.4066, 0.8685], ["Be", 0.0334, 0.8727, 0.7164], ["O", 0.2553, 0.6327, 0.7959], ["Be", 0.4255, 0.5794, 0.9432], ["O", 0.0714, 0.7993, 0.9095], ["O", 0.4146, 0.7718, 0.8384], ["O", 0.6565, 0.3477, 0.966], ["O", 0.1348, 0.7993, 0.9638], ["Be", 0.3536, 0.8493, 0.6546], ["Al", 0.2533, 0.835, 0.8992], ["O", 0.0741, 0.2379, 0.745], ["O", 0.3401, 0.6878, 0.6442], ["Be", 0.6194, 0.1541, 0.66], ["Be", 0.6841, 0.1174, 0.945], ["O", 0.6768, 0.8285, 0.6407], ["O", 0.3035, 0.4435, 0.9169], ["O", 0.6602, 0.7624, 0.7405], ["O", 0.4868, 0.6475, 0.6874], ["O", 0.4639, 0.9632, 0.7442], ["O", 0.3033, 0.9794, 0.8725], ["O", 0.2509, 0.2426, 0.6979], ["O", 0.295, 0.8392, 0.6875], ["O", 0.3772, 0.6806, 0.9622], ["Be", 0.9394, 0.2251, 0.901], ["Al", 0.6653, 0.7308, 0.8936], ["Be", 0.0305, 0.0742, 0.748], ["Be", 0.9309, 0.2451, 0.7521], ["O", 0.4845, 0.4412, 0.7321], ["Al", 0.314, 0.952, 0.831], ["O", 0.6097, 0.5502, 0.8801], ["O", 0.0412, 0.4765, 0.8336], ["O", 0.2616, 0.9141, 0.786], ["Al", 0.4431, 0.4131, 0.8971], ["O", 0.7785, 0.966, 0.6927], ["O", 0.9452, 0.9392, 0.7293], ["O", 0.9777, 0.992, 0.9636]]}, "definitions": "The barrier for holes is the channel's valence edge less the insulator's, and that for electrons is the insulator's conduction edge less the channel's. By our own rule, the glass's valence edge passes over one filled level for every 20 anions, which in oxides usually puts it 0.2 to 0.7 eV under the highest, and with nitrogen can put it further. Its conduction edge passes over up to as many empty levels that are spread over fewer than ten atoms.", "run_times": ["r²SCAN and HSE06 on the channel's crystal (8 atoms): 8 s on 16 vCPUs (Intel Xeon).", "melt, quench and vibrations of the glass with PET-MAD, 6 runs (135 atoms): 2,128 to 3,064 s each on 4 vCPUs (AMD EPYC).", "r²SCAN relaxation of the glass in the DFT code, 6 runs (135 atoms): 170 to 282 s each on 16 vCPUs (AMD EPYC, Intel Xeon).", "levels of the glass in the DFT code, once with HSE06 and twice with dielectric-dependent PBE0, 6 runs (135 atoms): 142 to 281 s each on 16 vCPUs (AMD EPYC, Intel Xeon).", "melt and quench of the insulator on the channel with PET-MAD, 10 runs (306 atoms): 1,136 to 3,053 s each on 16 vCPUs (AMD EPYC, Intel Xeon).", "r²SCAN relaxation of the stack in the DFT code, 10 runs (402 atoms): 158 to 465 s each on 16 vCPUs (Intel Xeon)."]}